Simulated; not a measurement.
{"formula": "SrSn2Cl6·5H2O", "space_group": "C2/c", "property": "point defect", "of": {"defect": "F on O's site", "site": ["O", "4e", 0, 0.218, 0.25]}, "method": {"name": "r²SCAN+rVV10 supercell at one k-point, searched from several starting structures in PBEsol, corrected for its size, and set against HSE06's band edges", "program": "VASP 6.6.1, with our DFT code for the band edges and the permittivity, and pydefect 0.10.1 for the correction"}, "notes": ["Charges from +1 to −1 were calculated, in a supercell of 96 atoms whose images lie 10.6 Å apart. There, at one mean-value k-point, away from Γ, VASP relaxed 13 defect structures with PBEsol, and then, with r²SCAN+rVV10, the best at each charge that the defect held. A relaxation stops, often at its first step in the second functional, once it is predicted to gain under 4 meV more in the first or 8 meV in the second, and that gain is counted. One that runs out of steps may have up to 50 meV left. The size correction (after Kumagai and Oba) uses a static permittivity of 9.8 to 15.2 by axis. Of three sites it is on the one that is lowest at a charge of +1, by 0.09 and 0.19 eV in PBEsol. Its other charges were started only there, and on another site its levels may differ.", "The remaining notes are on the crystal's structure and ground state.", "The gap in r²SCAN+rVV10 is typically 20 to 30% too narrow, by our tests."], "caution": "Some of these results are doubtful; see the notes after them.", "structure": {"cell": {"a": 14.737, "b": 11.898, "c": 8.95, "beta": 115.77}, "sites": [["Sr", "4e", 0, 0.0076, 0.25], ["Sn", "8f", 0.1331, 0.3954, 0.9806], ["O", "4e", 0, 0.218, 0.25], ["O", "8f", 0.0757, 0.0911, 0.5627], ["O", "8f", 0.1822, 0.0737, 0.3152], ["H", "8f", 0.0573, 0.2673, 0.2741], ["H", "8f", 0.0567, 0.1702, 0.5439], ["H", "8f", 0.1489, 0.0936, 0.6241], ["H", "8f", 0.1861, 0.117, 0.2259], ["H", "8f", 0.2226, 0.1152, 0.4157], ["Cl", "8f", 0.0576, 0.3668, 0.5935], ["Cl", "8f", 0.1416, 0.1739, 0.9634], ["Cl", "8f", 0.1909, 0.3592, 0.3004]], "relaxed_in": "r²SCAN+rVV10", "starting_structure": "a calculated one from the Materials Project"}, "values": {"host_band_gap_eV": 4.82, "stable_charges": [1, -1], "transition_levels": [{"charges": "+1/-1", "above_valence_band_eV": 2.18, "below_conduction_band_eV": 2.65}], "formation_energy_with_fermi_level_at_valence_band_top_eV": {"+1": -0.18, "-1": 4.17}, "formation_energy_with_fermi_level_in_mid_gap_eV": 1.76, "growth_for_these_energies": {"chemical_potentials_from_elements_at_0_K_eV": {"F": -3.56, "O": -2.52}, "in_equilibrium_with": ["solid SnCl₂ from the Materials Project", "solid SnCl₂·2H₂O from the Materials Project", "solid SrCl₂·2H₂O from the Materials Project", "solid SnO₂ from the Materials Project", "solid SrClF from the Materials Project", "solid SnCl₄·5H₂O from the Materials Project"]}}, "ground_state": {"method": "r²SCAN+rVV10", "program": "our DFT code", "energy_above_hull_meV_per_atom": 2, "magnetic_order": "none"}, "notes_on_the_results": {"notes": ["Aligned by the mean electrostatic potential, HSE06's valence-band top lies 0.34 eV below r²SCAN+rVV10's, and its conduction-band bottom 0.26 eV above r²SCAN+rVV10's, whose gap is 4.22 eV with the supercell's settings. These values leave out spin–orbit coupling, which narrows the ground state's gap by 0.09 eV. Unless it is said below, a deep level stays put while those edges move, so its depth changes by that edge's shift.", "The level (+1/−1) takes more than one electron at once (negative U), and there the charge 0 lies 0.76 eV higher with its hole self-trapped (and its self-interaction taken out).", "At a charge of +1, it has 1 H at 1.10 Å, where O had 2 H at 0.97 Å (of which 1 H is now 1.42 Å away). At a charge of −1, it has 1 H at 1.41 Å, where O had 2 H at 0.97 Å (of which 2 H are now 2.68 to 2.92 Å away), and lies 0.7 Å off the site, and 2 H atoms have moved 1.8 to 2.0 Å away from the defect's site.", "By these energies the crystal can't form from Cl₂, H₂ and O₂ at 1000 K and 1 bar (−1.20 eV for Cl, −0.71 eV for H and −1.10 eV for O), so, of the growths that its competing phases allow, the one that needs the least of those gases is taken, whether or not it is the best. These energies put the crystal 2 meV per atom above its competing phases of other formulas, which is within the functional's error, so it is taken as level with them, which narrows the chemical potentials' range or fixes them.", "At a charge of +1 at least one starting structure didn't settle, or rearranged the whole cell, and is left out.", "These further numbers aren't settled. The distortion that traps the hole costs 1.31 eV, so that its light would peak at 2.09 eV.", "With the Fermi level at the valence-band top, the formation energy is 2.75 eV at a charge of 0. By these runs that charge is never stable.", "With the Fermi level less than 0.18 eV above the valence-band top, or less than 0.65 eV below the conduction-band bottom, its energy is below zero, so it would form until it had pushed the Fermi level back.", "Only the nearest neighbours are listed, so longer bonds may be left out. HSE06 often makes so wide a gap too narrow, by a few tenths of an eV or, in the widest, by over 2 eV, so levels may lie further from one edge or both than is given, and one just inside the true gap may be missed. The edges' error also passes into the formation energies of charged states, and of those with a shallow or localised carrier."], "on_the_method": {"known_error": "Twenty donors' levels were 0.15 eV from measured ones on average, but the seven deeper than 0.1 eV were 0.4 off and the worst 1.4; formation energies were 0.5 eV off for Schottky and Frenkel pairs, nearly all in halides, and a like calculation of neutral oxygen vacancies was 0.8 eV off."}}, "run_times": {"this_property": ["Our DFT code, r²SCAN single point, 2 runs (48 atoms): 11 s (18 k-points) and 36 s (75 k-points) on 16 vCPUs.", "Our DFT code, r²SCAN single point with band energies, 3 runs (48 atoms, 18 k-points): from 26 s (bands at 45 k-points) to 37 s (bands at 75 k-points) on 16 vCPUs (AMD EPYC), summing to 93 s.", "Our DFT code, HSE06 single point with band energies (48 atoms, 12 k-points, bands at 4 k-points): 3.1 min on 32 vCPUs (AMD EPYC).", "Our DFT code, r²SCAN single point with band energies (48 atoms, 36 k-points, bands at 4 k-points): 13 s on 16 vCPUs (AMD EPYC).", "Our DFT code, r²SCAN DFPT Γ-point phonons, permittivity and Born charges with their ground state (48 atoms, 18 k-points, further k-points of its own for the field's response): 2.3 min on 16 vCPUs (AMD EPYC).", "pydefect, finite-size charge corrections, 22 runs: 2 to 3 s each on 4 vCPUs (Intel Xeon), summing to 49 s.", "Its runs, timed or not, include those on the perfect crystal, and any on an element, but not those behind its hull of competing phases."]}}